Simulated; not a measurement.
{"formula": "Na2NiZr(P2O7)2", "space_group": "P1", "property": "magnetic ground state among collinear orders", "method": {"name": "r²SCAN+U (U = 2.4 eV on Ni)", "program": "dft", "known_error": "On oxides and halides with a U in our tests, it told rightly whether a magnet has a net moment or is an antiferromagnet in 158 of 184, missed measured ordered moments by 0.3 μB on average, and gave an order to 10 of 11 that really have none. Its competing phases and elements may have used any of our builds. Put on one zero, their energies agreed within 0.13 meV per atom in nine of ten, but about one magnetic run in fifty ended in another state."}, "notes": ["The moments are spins alone, and a site's is that within a sphere whose radius is about 0.4 of its atom's shortest bond.", "In our tests on oxides of divalent Mn or Ni, the gap in r²SCAN with a U was mostly too narrow, by up to 1.8 eV."], "caution": "Some of these results are doubtful; see the notes after them.", "structure": {"cell": {"a": 6.503, "b": 6.531, "c": 6.903, "alpha": 65.69, "beta": 85.26, "gamma": 81.44}, "sites": [["Na", "1a", 0, 0, 0], ["Na", "1a", 0.2907, 0.3927, 0.6876], ["Ni", "1a", 0.447, 0.6138, 0.0499], ["Zr", "1a", 0.7607, 0.7858, 0.6059], ["P", "1a", 0.242, 0.9383, 0.5735], ["P", "1a", 0.4827, 0.0662, 0.157], ["P", "1a", 0.717, 0.353, 0.4628], ["P", "1a", 0.9728, 0.4944, 0.0592], ["O", "1a", 0.0494, 0.3419, 0.9518], ["O", "1a", 0.077, 0.7949, 0.5624], ["O", "1a", 0.129, 0.6294, 0.0869], ["O", "1a", 0.1623, 0.0977, 0.6713], ["O", "1a", 0.309, 0.077, 0.3348], ["O", "1a", 0.4132, 0.9306, 0.0499], ["O", "1a", 0.4341, 0.7672, 0.6842], ["O", "1a", 0.5017, 0.3101, 0.0126], ["O", "1a", 0.5098, 0.4646, 0.3633], ["O", "1a", 0.6827, 0.9461, 0.2877], ["O", "1a", 0.7116, 0.1058, 0.6158], ["O", "1a", 0.7752, 0.6597, 0.946], ["O", "1a", 0.7942, 0.4839, 0.576], ["O", "1a", 0.8871, 0.3394, 0.2898]], "relaxed_in": "r²SCAN+U (U = 2.4 eV on Ni)", "starting_structure": "a calculated one from the Alexandria database"}, "values": {"magnetic_order": "antiferromagnetic", "kind_of_order_is_decided_in_this_method": true, "net_moment_μB_per_formula_unit": 0.0, "site_moments_μB": {"Ni": [1.74, -1.74]}, "list_of_orders": [{"order": "the ground state's order (spins opposed in all of the Ni–Ni pairs at 6.50 Å, all at 6.53 Å and all at 6.90 Å)", "energy_meV_per_magnetic_atom": -1.8}, {"order": "spins opposed in all of the Ni–Ni pairs at 6.50 Å, all at 6.53 Å and none at 6.90 Å", "energy_meV_per_magnetic_atom": -1.7}, {"order": "spins opposed in none of the Ni–Ni pairs at 6.50 Å, all at 6.53 Å and all at 6.90 Å", "energy_meV_per_magnetic_atom": -1.4}, {"order": "spins opposed in none of the Ni–Ni pairs at 6.50 Å, all at 6.53 Å and none at 6.90 Å", "energy_meV_per_magnetic_atom": -1.4}, {"order": "parallel spins", "energy_meV_per_magnetic_atom": 0}]}, "ground_state": {"method": "r²SCAN+U", "program": "dft", "energy_above_hull_meV_per_atom": 23}, "notes_on_the_results": {"notes": ["By their coarse meshes of k-points, the list's energies can be several meV off.", "Spins are opposed in all of the Ni–Ni pairs at 6.50 Å and in all at 6.53 Å. The spins form alternating (111) layers, 4.5 Å apart. With its spins parallel, the net moment is 2.00 μB per formula unit, which counts the spin outside the spheres too.", "This is the lowest state found from nine collinear starts. The list's distances and energies, per Ni, are from rougher runs with fewer k-points, on the structure relaxed from parallel spins. With the full k-points, and relaxed only where that promised a gain, this state lies 1.8 meV per Ni below parallel spins. Relaxing this order promised next to no gain, so its structure is the one to which the parallel start relaxed. The list leaves out further states, from −0.4 up."]}}